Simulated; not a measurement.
{"formula": "BaGd2Sc2O7", "space_group": "P4_2/mnm", "property": "lattice thermal conductivity", "of": {"temperature_K": 600}, "method": {"name": "the phonons' Boltzmann equation with three-phonon, four-phonon and isotope scattering but none by spins, and wave-like tunnelling between branches, on forces from r²SCAN", "program": "The DFT code, phono3py 4.13 and FourPhonon 1.3, with our own scripts for the force constants", "known_error": "In our test of r²SCAN near 300 K on 7 crystals with such strongly damped phonons, it was typically a factor of 1.4 from the measured value, and mostly too low. None of those was a metal or a magnet, or held hydrogen."}, "notes": ["The crystal is taken as perfectly ordered, and any mixing of its elements on one kind of site, as in a solid solution, would usually lower the conductivity, and greatly if their masses differ widely.", "The conductivity is a mean over directions, for the perfect lattice as it is at 0 K, whether or not that survives to this temperature.", "The force constants were fitted to the forces in 30 randomly displaced supercells, with Born charges found by perturbation theory with PBEsol, on the crystal as relaxed in that.", "The strongest bonds set the cubic forces' share, which says little of a loosely held atom.", "The carriers' medians are weighted by the heat that each mode carries, and that of the free path needn't be the product of the other two. These medians follow whichever modes still carry the heat, so more scattering can raise them.", "Branches are counted from the lowest at each wavevector.", "The phonons' mesh has 75 wavevectors, and a listed mode's share of the heat is that of all its equivalent wavevectors together. The modes nearest Γ also stand for the longer waves that the mesh misses, so their shares, and those of the lowest frequencies, depend on the mesh.", "Tunnelling between branches is in the conductivity, and is left out of the shares of the heat and of the medians.", "The heat capacity and the diffusivity too are the vibrations' alone.", "Wavevectors q are in the reciprocal axes of the conventional cell.", "The remaining notes are on the crystal's structure and ground state.", "The gap in r²SCAN is typically 20 to 30% too narrow, by our tests.", "r²SCAN can choose the wrong magnetic order, or give one to a crystal that really has none."], "caution": "Some of these results are doubtful; see the notes after them.", "values": {"conductivity_W_per_m_K": 2.1, "conductivity_by_axis_W_per_m_K": {"a": 2.2, "b": 2.2, "c": 2.1}, "isotopically_pure_conductivity_W_per_m_K": 2.1, "conductivity_in_100_nm_grains_W_per_m_K": 1.8, "conductivity_by_axis_within_one_100_nm_grain_W_per_m_K": {"a": 1.9, "b": 1.9, "c": 1.7}, "frequency_below_which_heat_is_carried_in_100_nm_grains_cm-1": {"50%": 54, "90%": 309}, "percent_of_heat_by_the_lowest_three_branches_in_100_nm_grains": 52, "lattice_thermal_diffusivity_mm2_per_s": 0.75, "isochoric_heat_capacity_MJ_per_m3_K": 2.83, "heat_carriers": {"median_free_path_nm": 23, "median_speed_km_per_s": 2.9, "median_lifetime_ps": 7.4, "percent_of_heat_capacity_that_carries_half_the_heat": 0.35}, "frequency_below_which_heat_is_carried_cm-1": {"50%": 50, "90%": 256}, "percent_of_heat_by_frequency_cm-1": {"0 to 50": 49, "50 to 100": 32, "100 to 150": 3, "150 to 200": 3, "200 to 250": 3, "250 to 300": 2, "300 to 350": 3, "350 to 400": 2, "over 400": 3}, "percent_of_heat_by_branch": {"1": 22, "2": 27, "3": 10, "4": 7, "5": 3, "6": 7, "7 to 144": 24}, "modes_that_carry_the_most_heat": [{"branch": 2, "at": "q = (1/5, 0, 0)", "equivalent_wavevectors": 4, "frequency_cm-1": 40, "speed_km_per_s": 3.2, "lifetime_ps": 14, "percent_of_heat": 8.6}, {"branch": 2, "at": "q = (1/5, 0, 1/3)", "equivalent_wavevectors": 8, "frequency_cm-1": 43, "speed_km_per_s": 2.9, "lifetime_ps": 8.7, "percent_of_heat": 7.0}, {"branch": 1, "at": "q = (1/5, 0, 1/3)", "equivalent_wavevectors": 8, "frequency_cm-1": 41, "speed_km_per_s": 2.8, "lifetime_ps": 8.7, "percent_of_heat": 6.8}, {"branch": 3, "at": "q = (0, 0, 1/3)", "equivalent_wavevectors": 2, "frequency_cm-1": 33, "speed_km_per_s": 5.9, "lifetime_ps": 18, "percent_of_heat": 6.6}, {"branch": 1, "at": "q = (1/5, 0, 0)", "equivalent_wavevectors": 4, "frequency_cm-1": 39, "speed_km_per_s": 3.0, "lifetime_ps": 10, "percent_of_heat": 5.4}, {"branch": 1, "at": "q = (0, 0, 1/3)", "equivalent_wavevectors": 2, "frequency_cm-1": 19, "speed_km_per_s": 3.4, "lifetime_ps": 38, "percent_of_heat": 4.7}, {"branch": 2, "at": "q = (0, 0, 1/3)", "equivalent_wavevectors": 2, "frequency_cm-1": 19, "speed_km_per_s": 3.4, "lifetime_ps": 38, "percent_of_heat": 4.7}, {"branch": 6, "at": "q = (1/5, 0, 1/3)", "equivalent_wavevectors": 8, "frequency_cm-1": 71, "speed_km_per_s": 3.4, "lifetime_ps": 3.2, "percent_of_heat": 3.6}], "heat_capacity_weighted_anharmonic_linewidth_percent_of_frequency": 6.6, "cubic_forces_at_classical_thermal_displacements_percent_of_harmonic": 19, "four_phonon_percent_of_heat_carrying_phonons_scattering": 9, "tunnelling_percent_of_conductivity": 38}, "structure": {"cell": {"a": 5.78, "c": 19.909}, "sites": [["Ba", "4f", 0.2387, 0.2387, 0], ["Gd", "8j", 0.2195, 0.2195, 0.1854], ["Sc", "8j", 0.2406, 0.2406, 0.3958], ["O", "4e", 0, 0, 0.0951], ["O", "4e", 0, 0, 0.3667], ["O", "4g", 0.2859, 0.7141, 0], ["O", "8h", 0, 0.5, 0.1171], ["O", "8j", 0.3207, 0.3207, 0.2876]], "relaxed_in": "r²SCAN", "starting_structure": "a calculated one from the Materials Project"}, "ground_state": {"method": "r²SCAN", "program": "dft", "energy_above_hull_meV_per_atom": 0, "magnetic_order": "antiferromagnetic", "kind_of_order_is_decided_in_this_method": false}, "notes_on_the_results": {"notes": ["The forces are those of the antiferromagnetic state that was calculated, at 0 K. Its spins then have less symmetry than the crystal, so the fit averages the force constants over their domains, and misses the harmonic forces by 0.4%. Heat that the spins carry is left out, and so is their scattering of phonons. That scattering would lower the lattice's part, above all where the spins are disordered. In our test at 300 K, MnF₂, MnO and MnTe, and NiO and Fe₂O₃ with a U, came out at 0.7 to 1.4 times their measured conductivities, but Cr₂O₃ at 3.4 times.", "The conductivity would be 6% higher without four-phonon scattering, and unchanged in the relaxation-time approximation.", "Our own correction for the longest sound waves, which phono3py's mesh samples poorly, gives 9% of the conductivity.", "The grains' walls are taken to scatter every phonon. The conductivity in grains includes 0.81 W/(m K) of tunnelling, which was calculated again with the walls' scattering added to the modes' widths. The values by axis within one grain include tunnelling.", "Tunnelling isn't calculated again for the mean values without four-phonon scattering and with one isotope of each element, but is held at 0.81 W/(m K).", "By the fitted force constants, the lowest optical mode at Γ is 53 cm⁻¹, moving the atoms mostly perpendicular to c, with 76% of its kinetic energy on Gd and 14% on O; and the lowest mode of the waves that double the cell, at Z, is 29 cm⁻¹, moving the atoms mostly perpendicular to c, with 50% of its kinetic energy on Gd, 21% on Ba, 16% on O and 13% on Sc. Under 40 cm⁻¹ the fit can be off by tens of cm⁻¹, and can hide a weak instability. A mode can be low because its atoms are heavy, so these shares needn't show which atom is held most loosely.", "At 600 K its phonons are strongly damped. Heat then also shifts their frequencies, which is left out, and can change the value by a third or more.", "A separate calculation of its harmonic spectrum, by frozen waves, found no imaginary mode at its own wavevectors.", "The remaining notes are on the crystal's structure and ground state.", "The magnetic order is undecided, since the lowest states are too close to rank with confidence.", "The gap depends on the order: in r²SCAN and on the same k-points, another state, with a net moment of 3.5 μB per formula unit, has a gap that is 0.07 eV narrower."]}, "run_times": {"this_property": ["Drawing of randomly displaced supercells: 5 s on 4 vCPUs (AMD EPYC).", "r²SCAN single point, 34 runs (spin-polarised): from 40 s (144 atoms, 3 k-points) to 4.7 min (240 atoms, 3 k-points) on 16 vCPUs (AMD EPYC), summing to 73 min.", "PBEsol single point, 2 runs (48 atoms, spin-polarised): 14 s (16 k-points) and 53 s (80 k-points) on 16 vCPUs (AMD EPYC).", "PBEsol relaxation (48 atoms, 16 k-points, spin-polarised, 7 steps): 36 s on 16 vCPUs (AMD EPYC).", "PBEsol single point with band energies, 3 runs (48 atoms, 80 k-points, spin-polarised): from 45 s (bands at 15 k-points) to 99 s (bands at 58 k-points) on 16 vCPUs (AMD EPYC), summing to 3.6 min.", "PBEsol DFPT permittivity and Born charges with their ground state (48 atoms, 16 k-points, further k-points of its own for the field's response, spin-polarised): 2.9 min on 16 vCPUs (AMD EPYC).", "phono3py and FourPhonon, phonon Boltzmann transport with three-phonon scattering and randomly sampled four-phonon processes, after a fit of force constants to given forces (48 atoms, 75 three-phonon q-points): 8.1 min on 16 vCPUs (AMD EPYC).", "Together these used 24 vCPU-hours."]}}